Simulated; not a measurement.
{"formula": "CH4LiO3P", "space_group": "P2_1/c", "property": "effective masses", "method": {"name": "r²SCAN+rVV10 without spin–orbit coupling or phonons, as the bare bands' conductivity masses, averaged over each edge's carriers at 300 K", "program": "The DFT code and BoltzTraP2 26.3.1", "known_error": "We have no test on bands as narrow as its holes', whose masses depend strongly on the functional, and whose real carriers often hop as small polarons, while in our tests the electrons' masses of 12 semiconductors were 8% off HSE06's."}, "notes": ["The layers lie in the bc plane.", "A carrier's mass is the harmonic mean over directions.", "The distance to the next band is the least at one k-point, among the states within 0.1 eV of the edge.", "Values are capped at 50 mₑ. A heavier mass is only rough, and the interpolation's noise can make it far too light.", "Coordinates of k are in the reciprocal axes of the conventional cell.", "The remaining notes are on the crystal's structure and ground state.", "The gap in r²SCAN+rVV10 is typically 20 to 30% too narrow, by our tests."], "values": {"electron_mass_mₑ": 0.63, "electron_masses_by_direction_mₑ": {"along b": 0.57, "at 19° from [101]": 0.64, "at 19° from [10−1]": 0.68}, "electron_mass_within_layers_mₑ": 0.61, "electron_density_of_states_mass_mₑ": 0.62, "effective_density_of_conduction_states_at_300_K_per_cm3": 1.2e+19, "conduction_bottom_at": "Γ", "distance_to_the_next_conduction_band_eV": 1.12, "hole_mass_mₑ": 5.0, "hole_masses_by_direction_mₑ": {"along b": 2.3, "along c": 6.5, "normal to the bc plane": "over 50"}, "hole_mass_within_layers_mₑ": 3.4, "hole_density_of_states_mass_mₑ": 8.7, "effective_density_of_valence_states_at_300_K_per_cm3": 6.5e+20, "valence_top_at": "near k = (0, 0.44, 0)", "distance_to_the_next_valence_band_eV": 0.0}, "structure": {"cell": {"a": 9.185, "b": 4.577, "c": 9.256, "beta": 96.82}, "sites": [["Li", "4e", 0.0062, 0.0949, 0.1405], ["H", "4e", 0.2244, 0.6734, 0.538], ["H", "4e", 0.3368, 0.1298, 0.7691], ["H", "4e", 0.4085, 0.0107, 0.2973], ["H", "4e", 0.4489, 0.221, 0.9339], ["C", "4e", 0.3648, 0.1995, 0.35], ["P", "4e", 0.2044, 0.0953, 0.429], ["O", "4e", 0.0962, 0.5586, 0.8189], ["O", "4e", 0.1415, 0.1329, 0.9945], ["O", "4e", 0.2595, 0.6219, 0.057]], "relaxed_in": "r²SCAN+rVV10", "starting_structure": "a measured one from the Crystallography Open Database"}, "ground_state": {"method": "r²SCAN+rVV10", "program": "dft", "energy_above_hull_meV_per_atom": 27, "magnetic_order": "none"}, "notes_on_the_results": {"notes": ["Holes, whose edge lies at a point near k = (0, 0.44, 0): 2.31 mₑ along b, 6.52 along c and 100 normal to the bc plane, with a harmonic mean of 5.03. Within the layers the mass runs from 2.31 mₑ along b to 6.52 along c, with a harmonic mean of 3.41. Their density-of-states mass, with all bands and valleys, is 8.74 mₑ. At the edge's own wavevector, the next band lies 0.03 eV lower. Among the states within 0.1 eV of the edge, that vertical distance falls to zero."]}, "run_times": {"this_property": ["r²SCAN+rVV10 single point with band energies, 6 runs (40 atoms, 24 k-points): from 8 s (bands at 1 k-point) to 23 s (bands at 320 k-points) on 16 vCPUs (AMD EPYC), summing to 1.7 min.", "BoltzTraP2, band interpolation and Boltzmann transport (40 atoms, 7 bands, 516 irreducible k-points): 5 s on 4 vCPUs (AMD EPYC).", "Together these used 28 vCPU-minutes."]}}